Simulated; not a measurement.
{"formula": "Cs3Ce2ScS6", "space_group": "C2/m", "property": "band gap", "method": {"name": "HSE06, without phonons or spin–orbit coupling", "program": "dft", "known_error": "We have no test on such magnets, and in our tests on 44 magnetic insulators of 3d metals HSE06 missed the measured gap by 0.7 eV on average."}, "notes": ["The least direct gap is taken within one spin.", "Coordinates of k are in the reciprocal axes of the conventional cell.", "The remaining notes are on the crystal's structure and ground state.", "r²SCAN leaves the 4f electron of trivalent Ce at the Fermi level, which can make an insulator a metal. A partly filled 4f shell has several states in r²SCAN, and a calculation can end in one that is up to 0.1 eV per atom above the lowest.", "r²SCAN+rVV10 can choose the wrong magnetic order, or give one to a crystal that really has none."], "caution": "The crystal's structure or ground state is in some doubt; see the notes after the results.", "structure": {"cell": {"a": 7.145, "b": 12.371, "c": 8.346, "beta": 106.59}, "sites": [["Cs", "2a", 0, 0, 0], ["Cs", "4g", 0, 0.3299, 0], ["Ce", "4h", 0, 0.1664, 0.5], ["Sc", "2d", 0, 0.5, 0.5], ["S", "4i", 0.2499, 0, 0.6841], ["S", "8j", 0.2164, 0.3444, 0.682]], "relaxed_in": "r²SCAN+rVV10", "starting_structure": "a calculated one from the Alexandria database"}, "values": {"band_gap_eV": 2.67, "gap_type": "indirect, but nearly direct", "valence_top_at": "Γ", "conduction_bottom_at": "zone-boundary point k = (0, 1, 0)", "least_direct_gap_eV": 2.7, "least_direct_gap_at": "zone-boundary point k = (0, 1, 0)"}, "ground_state": {"method": "r²SCAN+rVV10", "program": "dft", "energy_above_hull_meV_per_atom": 22, "band_gap_eV": 0.45, "magnetic_order": "ferromagnetic", "kind_of_order_is_decided_in_this_method": false}, "notes_on_the_results": {"notes": ["Both edges belong to the majority spin.", "The remaining notes are on the crystal's structure and ground state.", "The magnetic order is undecided, since the lowest states are too close to rank with confidence.", "The gap depends on the order: in r²SCAN+rVV10 and on the same k-points, another state, with opposed spins and no net moment, has a gap that is 0.08 eV wider."]}, "run_times": {"this_property": ["HSE06 single point with band energies (12 atoms, 3×3×3 k-mesh, bands at 5 k-points, spin-polarised): 4.1 min on 16 vCPUs (Intel Xeon)."]}}